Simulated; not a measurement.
{"formula": "TiTa4Fe5", "space_group": "P4/mmm", "property": "Bader charges", "method": {"name": "r²SCAN, with Bader's analysis of the density", "program": "our DFT code", "known_error": "In our tests on over 100 crystals, our DFT code's and VASP's mean charges of an element differed by 0.01 e in the median, and by about 0.3 e at most, in perchlorates, where our DFT code's match a calculation with all the electrons."}, "notes": ["Sites are numbered by element in the order of the structure's list, and are given only where an element's atoms differ by 0.05 e or more.", "A Bader charge is not an oxidation state: in a salt it's usually smaller, and in an alloy it also counts how the atoms share the space.", "Our own script averages the atoms' charges, and gives any maximum of the density on a bond between two like atoms of a non-metal or metalloid to those atoms.", "Electrons between the atoms, as in an electride, count as an atom's unless the density has a maximum there.", "The values leave out spin–orbit coupling.", "The remaining notes are on the crystal's structure and ground state.", "r²SCAN puts the magnetic metals Cr, Fe and Co too low in energy beside many of their compounds, so one that has been made can seem unstable, most of all where that element is among its competing phases.", "r²SCAN can give a metal moments that are too large, or that the real one lacks, and can choose the wrong order."], "structure": {"cell": {"a": 3.046, "c": 15.234}, "sites": [["Ti", "1a", 0, 0, 0], ["Ta", "2g", 0, 0, 0.1965], ["Ta", "2g", 0, 0, 0.3988], ["Fe", "1d", 0.5, 0.5, 0.5], ["Fe", "2h", 0.5, 0.5, 0.0983], ["Fe", "2h", 0.5, 0.5, 0.2983]], "relaxed_in": "r²SCAN", "starting_structure": "a calculated one from the Alexandria database"}, "values": {"mean_charges_e": {"Ti": 1.27, "Ta": 0.83, "Fe": -0.92}, "charges_of_unlike_sites_e": {"Fe1": -0.83, "Fe2": -1.05, "Fe3": -0.83}, "mean_basin_volumes_Å3": {"Ti": 10.1, "Ta": 14.6, "Fe": 14.6}}, "ground_state": {"method": "r²SCAN", "program": "our DFT code", "energy_above_hull_meV_per_atom": 43, "magnetic_order": "ferrimagnetic"}, "run_times": {"this_property": ["Our DFT code, r²SCAN single point with Bader charges (10 atoms, 768 k-points, spin-polarised): 37 s on 16 vCPUs (AMD EPYC)."]}}